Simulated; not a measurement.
{"formula": "Ti4CrC5", "space_group": "R-3m", "property": "surface energy and work function", "of": {"face": "(1 0 -1 10)", "termination": "Ti4CrC5, with Ti4CrC5 at 2.14 Å beneath it as cut"}, "method": {"name": "r²SCAN on a slab", "program": "dft", "known_error": "In our r²SCAN tests on four faces of Fe and Ni, work functions were 0.25 to 1.0 eV too low, and Fe's mean surface energy matched measurement; other magnets' are untested."}, "notes": ["The slab was started in the crystal's magnetic order, and no other was tried at the face.", "The surface stress is rough: in our test on one face of a metal, it went from 0.8 to 1.9 N/m with the mesh and the thickness.", "The moments are sizes, for each element's outermost atoms, however deep those lie. Each is within a sphere whose radius is about 0.4 of its atom's shortest bond, so a change in that bond at the face changes the value by that alone.", "The cut breaks 30.5 Ti–Ti (3.04 to 3.06 Å), 17.4 Ti–C (2.15 to 2.16 Å), 8.7 Ti–Cr (2.97 Å), 4.4 Cr–C (2.09 Å) and 4.4 Cr–Cr (3.04 Å) bonds per nm², for the two new faces together.", "The slab is bare and stoichiometric. A learned potential (PET-OMat) chose its cut and starting positions, from which r²SCAN relaxed it. A reconstruction may have been missed, and no other thickness was tried.", "The remaining notes are on the crystal's structure and ground state.", "r²SCAN puts the magnetic metals Cr, Fe and Co too low in energy beside many of their compounds, so one that has been made can seem unstable, most of all where that element is among its competing phases.", "r²SCAN can give a metal moments that are too large, or that the real one lacks, and can choose the wrong order."], "caution": "The crystal's structure or ground state is in some doubt; see the notes after the results.", "values": {"surface_energy_J_per_m2": 1.62, "work_function_eV": 4.36, "tensile_surface_stress_averaged_over_directions_N_per_m": 4.2, "outer_atoms_move_out_from_slab_middle_A": {"C": {"least": -0.06, "greatest": 0.07}, "Ti": -0.06, "Cr": -0.27}, "moment_within_spheres_of_topmost_atoms_μB": {"Cr": 0.98}, "their_moment_within_spheres_in_the_crystal_μB": {"Cr": 1.75}}, "structure": {"cell": {"a": 3.04, "c": 36.906}, "sites": [["Ti", "6c", 0, 0, 0.2005], ["Ti", "6c", 0, 0, 0.3983], ["Cr", "3a", 0, 0, 0], ["C", "3b", 0, 0, 0.5], ["C", "6c", 0, 0, 0.0985], ["C", "6c", 0, 0, 0.3027]], "relaxed_in": "r²SCAN", "starting_structure": "a calculated one from the Materials Project", "slab": {"atoms": 100, "thickness_A": 10.7, "surface_cell": {"a": 3.04, "b": 30.22, "gamma": 90.0}}}, "ground_state": {"method": "r²SCAN", "program": "dft", "energy_above_hull_meV_per_atom": 30, "magnetic_order": "antiferromagnetic", "kind_of_order_is_decided_in_this_method": false}, "notes_on_the_results": {"notes": ["The remaining notes are on the crystal's structure and ground state.", "The magnetic order is undecided, since the lowest states are too close to rank with confidence."]}, "run_times": {"this_property": ["The learned potential PET-OMat, first guess at the structure, which DFT may not use (20 atoms): 8 s on 4 vCPUs (Intel Xeon).", "The learned potential PET-OMat, screening and relaxations of candidate slabs, 4 runs: from 49 s (at most 96 atoms, 1 face) to 3.3 min (at most 170 atoms, 10 faces) on 16 vCPUs, summing to 6.8 min.", "r²SCAN relaxation in a fixed cell, 4 runs (spin-polarised, cell with vacuum): from 93 s (40 atoms, 84 k-points, 5 steps) to 6.5 min (80 atoms, 24 k-points, 8 steps) on 16 vCPUs (Intel Xeon), summing to 19 min.", "r²SCAN single point, 7 runs (spin-polarised): from 1.9 min (20 atoms, 1,350 k-points) to 8.0 min (80 atoms, 54 k-points, cell with vacuum) on 16 vCPUs (Intel Xeon), summing to 33 min.", "Together these used 16 vCPU-hours.", "These runs were for 4 cuts of its faces together."]}}